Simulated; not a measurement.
{"formula": "Sr2RhN2", "space_group": "I4/mmm", "property": "orbital make-up of the electronic states", "method": {"name": "r²SCAN, with Löwdin's projections of the states", "program": "our DFT code", "known_error": "In our tests on 61 crystals, our DFT code and VASP agreed within 0.05 eV on a centre and 1 point on a share nine times in ten, but another choice of orbitals often changes a share by 10 to 60% of itself, and typically moves a centre by 0.1 eV, or by 0.3 for an early metal's d and 0.7 for a metal's p."}, "notes": ["Our DFT code projects the states on free atoms' orbitals, made orthogonal by Löwdin's method, and our own script averages over energy, so counts and shares are approximate.", "A shell's centre is the mean energy of the middle 80% of its filled states, over all its element's atoms, and its marks are the means around their 10% and 90% points. Its count includes its share of the bonds, so a formally empty shell has one too.", "What a shell has below the lowest energy that is counted, as in the 2s bands of N, O and F, is left out, so its count can be short.", "Energies are from the Fermi level, and states are counted down to −12 eV. A shell may have gaps between its marks, so its centre is a mean and needn't be a level. Weight in a distant band can pull a mark far out, and the centre too.", "Densities of states are of both spins, and are converged to about 5%, except beside narrow peaks and in dips. Those at the Fermi level are averaged over about 0.1 eV, so beside a steep edge they take in its tail.", "The rest of the states lies in shells that aren't named, such as most elements' outer s, or in no orbital, as between the atoms. Most metals' empty p shells aren't projected on, so their neighbours' counts and shares take in part of that weight.", "The empty d shell of Sr is projected on for the shares, and not for the counts.", "The d shell of Sr is wide enough to take in part of the neighbours' states, so its weight at the Fermi level can be too high.", "The remaining notes are on the crystal's structure and ground state.", "r²SCAN can give a metal moments that are too large, or that the real one lacks, and can choose the wrong order."], "caution": "The crystal's structure or ground state is in some doubt; see the notes after the results.", "structure": {"cell": {"a": 3.864, "c": 12.699}, "sites": [["Sr", "4e", 0, 0, 0.3541], ["Rh", "2a", 0, 0, 0], ["N", "4e", 0, 0, 0.1459]], "relaxed_in": "r²SCAN", "starting_structure": "a calculated one, made by putting other elements into a structure from the Materials Project or the Crystallography Open Database and relaxing it with the learned potential PET-OMat"}, "values": {"filled_shells": {"Rh 4d": {"electrons_per_atom": 7.7, "centre_eV": -3.0, "lower_mark_eV": -5.1, "upper_mark_eV": -1.1}, "N 2p": {"electrons_per_atom": 4.4, "centre_eV": -3.0, "lower_mark_eV": -5.1, "upper_mark_eV": -1.4}}, "states_at_the_fermi_level_per_eV_per_atom": 0.61, "mean_states_per_eV_per_atom_in_ranges_from_the_fermi_level": {"−1.5 to 0 eV": 0.32, "−0.3 to 0 eV": 0.41, "0 to 0.3 eV": 0.66, "0 to 1.5 eV": 0.4}, "shares_at_the_fermi_level_percent": {"N 2p": 43, "Rh 4d": 40, "Sr 4d": 13, "the rest": 3}, "states_at_the_fermi_level_per_eV_per_atom_of_its_element": {"Sr 4d": 0.21, "Rh 4d": 1.22, "N 2p": 0.66}}, "ground_state": {"method": "r²SCAN", "program": "our DFT code", "energy_above_hull_meV_per_atom": 62, "magnetic_order": "ferromagnetic", "kind_of_order_is_decided_in_this_method": false}, "notes_on_the_results": {"notes": ["Within 1.5 eV of the Fermi level the density of states, per eV and atom and averaged over about 0.1 eV, is highest (0.70) at +0.05 eV. It stays above half of that from −0.47 to +0.53 eV. Within 1.5 eV of the Fermi level it is lowest (0.047) at +1.40 eV.", "The remaining notes are on the crystal's structure and ground state.", "The magnetic order is undecided, since the lowest states are too close to rank with confidence.", "The Rh ions lie on a symmetry axis and, by a rough count from the net moment, may have their d level partly filled. Uniform strains that split it led to no clearly lower state, but no run started from a Jahn–Teller distortion that alternates from ion to ion. So r²SCAN could have missed a gap that needs such a distortion, or an order of the orbitals or charges.", "The ground state leaves out spin–orbit coupling, which is strong on Rh, and can change or remove the moments, and with them the order and any gap."]}, "run_times": {"this_property": ["Our DFT code, r²SCAN single point with density of states, 2 runs (5 atoms, 10×10×10 k-mesh, 18×18×18 k-mesh for the density of states, spin-polarised): 22 to 24 s each on 16 vCPUs (AMD EPYC).", "Of these, the runs added for the analysis of the shells (methods run: r²SCAN) used 6.4 vCPU-minutes.", "Of these, the runs added for the analysis of the Fermi level (methods run: r²SCAN) used 5.9 vCPU-minutes.", "A calculation may also rest on runs that weren't added for it."]}}